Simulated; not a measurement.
{"formula": "Ni3Mn2Cr(PO4)6", "space_group": "P1", "property": "Bader charges", "method": {"name": "r²SCAN+U (U = 2.4 eV on Ni, 1.7 eV on Mn and 1 eV on Cr), with Bader's analysis of the density", "program": "our DFT code", "known_error": "In our tests on over 100 crystals, our DFT code's and VASP's mean charges of an element differed by 0.01 e in the median, and by about 0.3 e at most, in perchlorates, where our DFT code's match a calculation with all the electrons."}, "notes": ["Sites are numbered by element in the order of the structure's list, and are given only where an element's atoms differ by 0.05 e or more.", "A Bader charge is not an oxidation state: in a salt it's usually smaller, and in an alloy it also counts how the atoms share the space.", "Our own script averages the atoms' charges, and gives any maximum of the density on a bond between two like atoms of a non-metal or metalloid to those atoms.", "Electrons between the atoms, as in an electride, count as an atom's unless the density has a maximum there.", "The remaining notes are on the crystal's structure and ground state.", "r²SCAN+U can choose the wrong magnetic order, or give one to a crystal that really has none.", "With a U, an order of the d orbitals can distort a crystal far more than it really does."], "caution": "The crystal's structure or ground state is in some doubt; see the notes after the results.", "values": {"mean_charges_e": {"Ni": 1.54, "Mn": 1.92, "Cr": 2.16, "P": 3.89, "O": -1.42}, "charges_of_unlike_sites_e": {"Ni1": 1.56, "Ni2": 1.56, "Ni3": 1.5, "O1": -1.36, "O2": -1.46, "O3": -1.34, "O4": -1.41, "O5": -1.44, "O6": -1.4, "O7": -1.38, "O8": -1.41, "O9": -1.44, "O10": -1.39, "O11": -1.44, "O12": -1.4, "O13": -1.4, "O14": -1.44, "O15": -1.49, "O16": -1.33, "O17": -1.46, "O18": -1.45, "O19": -1.44, "O20": -1.48, "O21": -1.39, "O22": -1.48, "O23": -1.36, "O24": -1.4}, "mean_basin_volumes_Å3": {"Ni": 8.1, "Mn": 9.2, "Cr": 6.9, "P": 2.9, "O": 14.6}}, "structure": {"cell": {"a": 8.155, "b": 8.216, "c": 8.5, "alpha": 93.21, "beta": 117.59, "gamma": 117.51}, "sites": [["Ni", "1a", 0, 0, 0], ["Ni", "1a", 0.0037, 0.5024, 0.5024], ["Ni", "1a", 0.5774, 0.2204, 0.7974], ["Mn", "1a", 0.2909, 0.3628, 0.65], ["Mn", "1a", 0.2907, 0.8619, 0.1498], ["Cr", "1a", 0.5729, 0.7138, 0.2916], ["P", "1a", 0.0753, 0.91, 0.6822], ["P", "1a", 0.085, 0.402, 0.9002], ["P", "1a", 0.4996, 0.3171, 0.3989], ["P", "1a", 0.501, 0.8083, 0.6125], ["P", "1a", 0.7744, 0.1103, 0.1867], ["P", "1a", 0.8039, 0.6121, 0.1102], ["O", "1a", 0.1116, 0.9183, 0.8793], ["O", "1a", 0.12, 0.2506, 0.9702], ["O", "1a", 0.1219, 0.7563, 0.6517], ["O", "1a", 0.1373, 0.4203, 0.7434], ["O", "1a", 0.2458, 0.1149, 0.7003], ["O", "1a", 0.2669, 0.6114, 0.0648], ["O", "1a", 0.3176, 0.6008, 0.5837], ["O", "1a", 0.3264, 0.1119, 0.2384], ["O", "1a", 0.445, 0.3124, 0.5518], ["O", "1a", 0.4608, 0.7864, 0.4102], ["O", "1a", 0.4638, 0.9655, 0.6456], ["O", "1a", 0.474, 0.4722, 0.319], ["O", "1a", 0.5961, 0.9493, 0.2177], ["O", "1a", 0.6096, 0.4576, 0.9144], ["O", "1a", 0.6473, 0.1681, 0.0377], ["O", "1a", 0.6863, 0.6926, 0.1562], ["O", "1a", 0.7143, 0.8367, 0.7614], ["O", "1a", 0.7242, 0.354, 0.4759], ["O", "1a", 0.8504, 0.8595, 0.5242], ["O", "1a", 0.8678, 0.3764, 0.8349], ["O", "1a", 0.8967, 0.0365, 0.1497], ["O", "1a", 0.9209, 0.5498, 0.2619], ["O", "1a", 0.9628, 0.268, 0.3865], ["O", "1a", 0.9863, 0.7702, 0.087]], "relaxed_in": "r²SCAN+U (U = 2.4 eV on Ni, 1.7 eV on Mn and 1 eV on Cr)", "starting_structure": "a calculated one from the Materials Project"}, "ground_state": {"method": "r²SCAN+U", "program": "our DFT code", "energy_above_hull_meV_per_atom": 126, "magnetic_order": "ferromagnetic", "kind_of_order_is_decided_in_this_method": false}, "notes_on_the_results": {"notes": ["The remaining notes are on the crystal's structure and ground state.", "The crystal's relaxation began in space group R3 with 36 atoms in the primitive cell, and didn't keep that symmetry.", "The crystal comes out as a metal with its U, which suits insulators: a U favours moments, and an order of charges or orbitals that would open a gap can be missed."]}, "run_times": {"this_property": ["Our DFT code, r²SCAN+U single point with Bader charges (72 atoms, 108 k-points, spin-polarised): 21 min on 32 vCPUs (AMD EPYC)."]}}